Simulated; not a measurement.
{"formula": "C14H9Cl2NO5", "space_group": "P-1", "property": "relaxed structure and formation energy", "method": {"name": "r²SCAN+rVV10", "program": "dft", "known_error": "On molecular and organic crystals with hydrogen in our tests, none with a Hubbard U, it put 14 formation energies 0.1 eV per atom below their measured enthalpies, and made volumes 5% too small, on average. Its competing phases and elements may have used any of our builds. Put on one zero, their energies agreed within 0.13 meV per atom in nine of ten, but about one magnetic run in fifty ended in another state."}, "notes": ["The hull is built from a list of measured and predicted phases of these elements, in the same method. Most of those were relaxed by a learned potential and then loosely by DFT, which in a few left the potential's cell as it was.", "The formation energy leaves out zero-point energy, which matters with so much hydrogen.", "The cohesive energy is relative to free atoms, and not to free molecules.", "An organic compound can lie far above the hull and still keep, since its bonds change only over high barriers.", "The groups are judged by their atoms' distances, and leave out bonds to metals.", "A label such as C1 counts that element's sites, in the structure's order.", "The formation energy is relative to graphite, H₂ molecules, O₂ molecules, N₂ molecules and Cl₂ molecules.", "Our list of phases has no other structure of this formula, so none was compared.", "In a crystal of molecules, the gap in r²SCAN+rVV10 was typically 35 to 45% narrower than by G₀W₀ in our tests."], "structure": {"cell": {"a": 8.465, "b": 9.695, "c": 10.322, "alpha": 62.66, "beta": 68.4, "gamma": 69.96}, "sites": [["C", "2i", 0.0008, 0.2436, 0.0883], ["C", "2i", 0.0142, 0.5826, 0.7544], ["C", "2i", 0.1335, 0.3016, 0.2225], ["C", "2i", 0.1408, 0.2159, 0.1428], ["C", "2i", 0.1475, 0.645, 0.8822], ["C", "2i", 0.1428, 0.1518, 0.5285], ["C", "2i", 0.1573, 0.5567, 0.8044], ["C", "2i", 0.1561, 0.0884, 0.6751], ["C", "2i", 0.2773, 0.2191, 0.4125], ["C", "2i", 0.3013, 0.092, 0.7054], ["C", "2i", 0.3418, 0.6805, 0.2778], ["C", "2i", 0.4215, 0.2263, 0.443], ["C", "2i", 0.4179, 0.8106, 0.3827], ["C", "2i", 0.4338, 0.1644, 0.59], ["H", "2i", 0.006, 0.1791, 0.0243], ["H", "2i", 0.0309, 0.146, 0.5054], ["H", "2i", 0.0551, 0.0338, 0.7674], ["H", "2i", 0.2577, 0.1288, 0.1228], ["H", "2i", 0.2707, 0.466, 0.7856], ["H", "2i", 0.2461, 0.6322, 0.3819], ["H", "2i", 0.2803, 0.7895, 0.1996], ["H", "2i", 0.4086, 0.594, 0.2253], ["H", "2i", 0.4784, 0.7171, 0.6494], ["O", "2i", 0.1875, 0.9759, 0.9606], ["O", "2i", 0.2666, 0.8633, 0.4298], ["O", "2i", 0.2798, 0.2806, 0.2643], ["O", "2i", 0.4611, 0.9821, 0.8802], ["O", "2i", 0.4753, 0.7116, 0.3105], ["N", "2i", 0.3175, 0.0126, 0.8587], ["Cl", "2i", 0.0192, 0.4638, 0.6693], ["Cl", "2i", 0.3243, 0.6131, 0.9467]], "relaxed_in": "r²SCAN+rVV10", "before_relaxation": {"source": "a measured one from the Crystallography Open Database", "space_group": "P-1", "cell": {"a": 8.495, "b": 9.961, "c": 10.397, "alpha": 64.6, "beta": 68.72, "gamma": 70.42}, "sites": [["C", "2i", 0.0008, 0.2474, 0.0908], ["C", "2i", 0.0159, 0.5761, 0.7571], ["C", "2i", 0.1306, 0.3135, 0.2198], ["C", "2i", 0.1397, 0.2261, 0.143], ["C", "2i", 0.1456, 0.644, 0.8819], ["C", "2i", 0.1511, 0.1552, 0.5156], ["C", "2i", 0.1569, 0.5548, 0.8061], ["C", "2i", 0.1663, 0.0879, 0.659], ["C", "2i", 0.2779, 0.2291, 0.4063], ["C", "2i", 0.3068, 0.0965, 0.6908], ["C", "2i", 0.345, 0.6934, 0.2634], ["C", "2i", 0.4189, 0.2376, 0.439], ["C", "2i", 0.4188, 0.8035, 0.3881], ["C", "2i", 0.4341, 0.1723, 0.5823], ["H", "2i", 0.0065, 0.1883, 0.0373], ["H", "2i", 0.055, 0.1507, 0.4924], ["H", "2i", 0.0809, 0.0362, 0.7352], ["H", "2i", 0.2412, 0.1513, 0.1258], ["H", "2i", 0.2589, 0.4807, 0.788], ["H", "2i", 0.2658, 0.6409, 0.3533], ["H", "2i", 0.2802, 0.7909, 0.2093], ["H", "2i", 0.3999, 0.6304, 0.2013], ["H", "2i", 0.4951, 0.7116, 0.6375], ["O", "2i", 0.1919, 0.9881, 0.9415], ["O", "2i", 0.269, 0.8461, 0.4414], ["O", "2i", 0.2776, 0.2983, 0.2598], ["O", "2i", 0.4661, 0.9822, 0.8636], ["O", "2i", 0.477, 0.7201, 0.3023], ["N", "2i", 0.3218, 0.0181, 0.8425], ["Cl", "2i", 0.0247, 0.4604, 0.6683], ["Cl", "2i", 0.3219, 0.6171, 0.9448]]}}, "values": {"formation_energy_eV_per_atom": -0.206, "energy_above_hull_meV_per_atom": 394, "cohesive_energy_eV_per_atom": 5.06, "band_gap_eV": 2.55, "gap_is_direct": false, "least_direct_gap_eV": 2.57, "density_g_per_cm3": 1.66, "volume_Å3_per_atom": 11.03, "magnetic_order": "none", "covalent_groups_of_non_metals_per_formula_unit": {"C14H9Cl2NO5": 1}, "dimensions_of_bonding": 0, "is_polar": false, "nearest_neighbours_Å": {"C–H": 1.08, "C–O": 1.21, "O–N": 1.23, "C–C": 1.38, "C–Cl": 1.72}, "neighbours": {"C1, C4, C6, C7, C8 and C12": "1 H at 1.08 Å and 2 C at 1.38 to 1.40 Å (C–C–C 118 to 120°)", "C2 and C5": "2 C at 1.39 Å (121 to 122° apart) and 1 Cl at 1.72 to 1.73 Å", "C3 and C9": "1 O at 1.36 to 1.38 Å and 2 C at 1.39 to 1.40 Å", "C10": "2 C at 1.39 and 1.40 Å and 1 N at 1.44 Å", "C11": "3 H at 1.09 Å and 1 O at 1.45 Å", "C13": "2 O at 1.21 and 1.34 Å (125° apart) and 1 C at 1.50 Å", "C14": "3 C (1 at 1.38, 1 at 1.40 and 1 at 1.50 Å)", "H1, H2, H3, H4, H5, H6, H7, H8 and H9": "1 C at 1.08 to 1.09 Å", "O1 and O4": "1 N at 1.23 Å", "O2": "1 C at 1.21 Å", "O3 and O5": "2 C at 1.34 to 1.45 Å (115 to 120° apart)", "N": "2 O at 1.23 Å (123° apart) and 1 C at 1.44 Å", "Cl1 and Cl2": "1 C at 1.72 to 1.73 Å"}, "lowest_mixture_of_other_formulas": [{"formula": "C", "share_of_atoms": 0.403}, {"formula": "NH4Cl", "space_group": "P-43m", "share_of_atoms": 0.194, "formation_energy_eV_per_atom": -0.706, "structure_is_from": "the Materials Project"}, {"formula": "(H3O)Cl·2H2O", "space_group": "Cc", "share_of_atoms": 0.177, "formation_energy_eV_per_atom": -1.036, "structure_is_from": "the Materials Project"}, {"formula": "CO2", "space_group": "Pa-3", "share_of_atoms": 0.145, "formation_energy_eV_per_atom": -1.384, "structure_is_from": "the Materials Project"}, {"formula": "(H3O)Cl", "space_group": "R3m", "share_of_atoms": 0.081, "formation_energy_eV_per_atom": -0.969, "structure_is_from": "the Materials Project"}], "energy_above_that_mixture_meV_per_atom": 394}, "measured": ["Measured at 173 K: a = 8.495 Å, b = 9.961 Å, c = 10.397 Å, α = 64.60°, β = 68.72° and γ = 70.42° (Jeon et al., Acta Crystallographica E, 2013; COD 2238463). The relaxed volume is 5.5% smaller. In the measured cell, the relaxed fractional coordinates put every atom but H within 0.18 Å of its measured place, and every H within 0.35 Å. A measured place of H is often rough, above all where it was found with X-rays, which hardly see H and put it too near the atom that it is bonded to."], "notes_on_the_results": {"notes": ["DFT reaches this structure both by itself and after a learned potential has taken the relaxation's first steps. No distortion of lower symmetry was looked for, except any that an order of spins or orbitals brings, so the crystal may be unstable against one.", "Its volume ends 5% smaller than in the measured structure from which it began. The calculation leaves out thermal and zero-point expansion.", "The strongest bonds, judged by their lengths, form separate C₁₄H₉O₅NCl₂ groups, and the shortest contact between those is H–H at 2.23 Å. Between atoms other than H it is O–O at 2.90 Å.", "No moments survive from a start with parallel spins.", "The band gap is indirect, from the zone-boundary point k = (0.5, 0, 0.5) to the zone-boundary point k = (0.5, 0, 0). The least direct gap lies at the zone-boundary point k = (0.5, 0, 0.5). Here k is in the reciprocal axes of the conventional cell."]}, "run_times": {"relaxation_and_ground_state": ["The learned potential PET-MAD, first guess at the structure, which DFT may not use (62 atoms): 48 s on 4 vCPUs (AMD EPYC).", "r²SCAN+rVV10 single point, 2 runs (62 atoms, spin-polarised): 17 s (18 k-points) and 17 s (3×3×3 k-mesh) on 16 vCPUs (AMD EPYC).", "r²SCAN+rVV10 relaxation, 5 runs (62 atoms): from 14 s (3×3×3 k-mesh, 2 steps) to 70 s (64 k-points, 2 steps) on 16 vCPUs, summing to 3.1 min.", "r²SCAN+rVV10 single point with band energies, 2 runs (62 atoms, 3×3×3 k-mesh): 22 s (bands at 46 k-points) and 23 s (bands at 68 k-points) on 16 vCPUs (AMD EPYC).", "Together these used 73 vCPU-minutes."]}}